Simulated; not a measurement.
{"formula": "MnPdTe4", "space_group": "C2/m", "property": "magnetic ground state among collinear orders", "method": {"name": "r²SCAN+rVV10", "program": "dft", "known_error": "On metals of V to Ni other than oxides and halides in our tests, it told rightly whether a magnet has a net moment or is an antiferromagnet in 82 of 96, made strong magnets' net moments 14% too large on average, and gave moments to 13 of 22 that have no magnetic order. Its competing phases and elements may have used any of our builds. Put on one zero, their energies agreed within 0.13 meV per atom in nine of ten, but about one magnetic run in fifty ended in another state."}, "notes": ["The moments are spins alone, and a site's is that within a sphere whose radius is about 0.4 of its atom's shortest bond.", "A label such as Te1 counts that element's sites, in the structure's order.", "The values with spin–orbit coupling rest on a further run, with no atom moved and the spins started along c. All the others leave it out.", "Plain r²SCAN's moments in the antiferromagnetic metals that we tested were about right where the measured ones are large, but 1 to 2 μB too high where those are about 2 μB or less. Plain r²SCAN also gives moments, small or large, to many metals that have no magnetic order."], "caution": "Some of these results are doubtful; see the notes after them.", "structure": {"cell": {"a": 13.082, "b": 3.99, "c": 6.973, "beta": 123.24}, "sites": [["Mn", "2a", 0, 0, 0], ["Pd", "2d", 0, 0.5, 0.5], ["Te", "4i", 0.1301, 0, 0.4663], ["Te", "4i", 0.3695, 0, 0.0357]], "relaxed_in": "r²SCAN+rVV10", "starting_structure": "a calculated one, made by putting other elements into a structure from the Materials Project or the Crystallography Open Database and relaxing it with the learned potential PET-OMat"}, "values": {"magnetic_order": "antiferromagnetic", "kind_of_order_is_decided_in_this_method": true, "net_moment_μB_per_formula_unit": 0.0, "site_moments_μB": {"Mn": [3.7, -3.7], "Te1": [0.08, -0.08], "Te2": [0.15, -0.15]}, "with_spin_orbit": {"sizes_of_spin_moments_μB": {"Mn": 3.7, "Te": 0.11}}, "without_it_on_the_same_k_points": {"sizes_of_spin_moments_μB": {"Mn": 3.69, "Te": 0.12}}, "list_of_orders": [{"order": "the ground state's order (spins opposed in none of the Mn–Mn pairs at 3.99 Å, half at 6.80 Å and all at 6.95 Å)", "energy_meV_per_magnetic_atom": -7.1}, {"order": "parallel spins", "energy_meV_per_magnetic_atom": 0}, {"order": "spins opposed in none of the Mn–Mn pairs at 3.99 Å, all at 6.80 Å and none at 6.95 Å", "energy_meV_per_magnetic_atom": 30}, {"order": "spins opposed in all of the Mn–Mn pairs at 3.99 Å, half at 6.80 Å and none at 6.95 Å", "energy_meV_per_magnetic_atom": 53}]}, "ground_state": {"method": "r²SCAN+rVV10", "program": "dft", "energy_above_hull_meV_per_atom": 24}, "notes_on_the_results": {"notes": ["By their coarse meshes of k-points, the list's energies can be several meV off.", "Spins are parallel out to 3.99 Å, and opposed in all of the Mn–Mn pairs at 6.74 Å and in none at 6.84 Å. The spins form alternating (001) layers, 5.8 Å apart.", "This is the lowest state found from seven collinear starts. The list's distances and energies, per Mn, are from rougher runs with fewer k-points, on the structure relaxed from parallel spins. With the two compared states relaxed and with the full k-points, this state lies 7.4 meV per Mn below parallel spins. The list leaves out further states, from +16.4 up."]}}